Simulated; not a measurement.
{"formula": "NdSF", "space_group": "P4/nmm", "property": "point defect", "of": {"defect": "S vacancy"}, "method": {"name": "HSE06 supercell at one k-point, with the atoms held where r²SCAN left them after a search in PBEsol, and corrected for its size", "program": "VASP 6.6.1, with our DFT code for the band gap and the permittivities, and pydefect 0.10.1 for the correction", "known_error": "Seven anion vacancies' levels were 0.5 eV from measured ones on average."}, "notes": ["Charges from +2 to 0 were calculated, in a supercell of 48 atoms whose images lie 10.5 Å apart. There, at one mean-value k-point, away from Γ, VASP relaxed five defect structures with PBEsol, and then, with r²SCAN, the best at each charge that the defect held. A relaxation stops, often at its first step in the second functional, once it is predicted to gain under 4 meV more in the first or 8 meV in the second, and that gain is counted. One that runs out of steps may have up to 50 meV left. The size correction (after Kumagai and Oba) uses a static permittivity of 13.6 to 15.6 by axis.", "A shallow level's depth isn't the hybrid's own, since the model takes its mass and permittivity from the study in r²SCAN.", "The remaining notes are on the crystal's structure and ground state.", "Nd is calculated as trivalent, with its 4f electrons held in the core, so their moment and levels are left out. Its PAW file is pslibrary's, regenerated with an added f projector that was set by agreement with VASP.", "The gap in r²SCAN is typically 20 to 30% too narrow, by our tests."], "caution": "Some of these results are doubtful; see the notes after them.", "structure": {"origin_choice": 2, "cell": {"a": 3.946, "c": 6.935}, "sites": [["Nd", "2c", 0.25, 0.25, 0.2281], ["S", "2c", 0.25, 0.25, 0.6487], ["F", "2a", 0.75, 0.25, 0]], "relaxed_in": "r²SCAN", "starting_structure": "a measured one from the Crystallography Open Database"}, "values": {"host_band_gap_eV": 2.16, "stable_charges": [2, 1, 0], "further_charges_may_be_stable": true, "transition_levels": [{"charges": "+2/+1", "above_valence_band_eV": 2.06, "below_conduction_band_eV": 0.1, "kind": "shallow donor"}, {"charges": "+1/0", "above_valence_band_eV": 2.13, "below_conduction_band_eV": 0.02, "kind": "shallow donor"}]}, "ground_state": {"method": "r²SCAN", "program": "our DFT code", "energy_above_hull_meV_per_atom": 0, "magnetic_order_without_4f_moments": "none"}, "notes_on_the_results": {"notes": ["VASP then ran HSE06 on three of the defect's structures and on the perfect cell, with the atoms held. Those are the states that were stable in r²SCAN or might become so, and the hybrid hasn't tested any other charge. The valence-band top is the perfect cell's highest level, moved by r²SCAN's step from its k-point to the true top, and the gap of 2.2 eV is HSE06's by our DFT code. The 4f electrons of Nd are held in the core, so any band edge, level or trapping that they would bring is left out.", "As the Fermi level rises through the gap, the defect's charge goes from +2 to +1, then 0. (+2/+1) is shallow: no deeper state of its electron was found, and a hydrogen-like model with a calculated band mass of 0.4 free-electron masses binds it by roughly 0.097 eV. (+1/0) is shallow: no deeper state of its electron was found, and a hydrogen-like model with a calculated band mass of 0.4 free-electron masses binds it by roughly 0.024 eV. No negative state was found to be stable in the gap.", "Counting from the valence-band top, the study from r²SCAN's energies, in the same gap, has (+2/+1) at 1.97 eV; (+1/0) not settled.", "At a charge of +2, its 5 nearest Nd (at first 2.92 Å away) move about 0.15 Å outwards, its 4 nearest F (at first 3.14 Å away) move about 0.2 Å inwards, and its 4 nearest S (at first 3.47 Å away) move about 0.15 Å inwards.", "No run was made at a negative charge, since the search stops where PBEsol shows no level of the defect's own for more electrons, so such a state isn't ruled out."]}, "run_times": {"this_property": ["Our DFT code, r²SCAN single point (6 atoms, 96 k-points): 5 s on 4 vCPUs (Intel Xeon).", "Our DFT code, HSE06 single point with band energies (6 atoms, 108 k-points, bands at 2 k-points): 45 s on 16 vCPUs (Intel Xeon).", "Our DFT code, r²SCAN single point with band energies (6 atoms, 216 k-points, bands at 4 k-points): 6 s on 4 vCPUs (Intel Xeon).", "Our DFT code, r²SCAN DFPT Γ-point phonons, permittivity and Born charges with their ground state (6 atoms, 128 k-points, 128-point k-mesh for the field's response in a reduced basis, 1,008-point k-mesh for the sum of the electric susceptibility): 4.0 min on 4 vCPUs (Intel Xeon).", "pydefect, finite-size charge corrections, 7 runs: 2 to 4 s each on 4 vCPUs, summing to 20 s.", "Its runs, timed or not, include those on the perfect crystal, and the semilocal search for the defect's structures."]}}